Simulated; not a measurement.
{"step": "RuO4* → RuO3* + O*", "covered_by": "H*, 12 in the cell, or 12.3 a nm²", "face": "CsCl-type RuSi(110)", "about": "Part of a network of reactions for the thermal atomic layer deposition of RuSi on itself. The slab was cut from the crystal at rev-vdW-DF2's lattice (a = 2.931 Å), and is 6.3 Å thick, with its lowest 50% of atoms held and Ru and Si outermost. In rev-vdW-DF2 it had the lowest surface energy of 8 endings of 5 low-index faces that aren't polar, each in its smallest cell, at chemical potentials midway between those of the film's equilibria with its two neighbouring solids. In rev-vdW-DF2's tests of this slab with Cl, CO and an adatom, a finer k-mesh than the energies' moved an energy of adsorption by up to 0.03 eV (1.5%), a wider cell (where the site was the same) by 0.02 eV (1.1%), and more held layers by 0.04 eV (2.2%), where the percentages are of those energies' mean size. The film is taken to be this form of the crystal, though it may grow in another, or be amorphous.", "method": "Plane-wave PAW DFT in our DFT code. rev-vdW-DF2 made the structures and vibrations, from starts that learned potentials proposed, and r²SCAN+rVV10, optB88-vdW and RPBE are single points on those structures. optB88-vdW is close kin to rev-vdW-DF2, so their agreement shows little. RPBE has no dispersion, so it binds large fragments too weakly, to the slab and to each other. A star marks what is adsorbed. Energies are electronic, with no zero-point energy unless they say so. PET-MAD ran with D3 dispersion. The slab is Ru32Si32, with its lowest 32 atoms held, in a cell of 0.97 nm² by 22.5 Å, with a dipole correction. Its k-mesh is 2×2 shifted for structures and 3×3 for energies, which are extrapolated from a Gaussian smearing of 0.2 eV. Each energy had a search for lower electronic states. rev-vdW-DF2's also tested for a magnet, and the other methods have spin only where it found one. In a bond or a structure the slab's atoms are marked (s) and the layer's (l), and z is from the slab's highest atom under the layer alone. Atoms count as bonded within 1.22 times the sum of their covalent radii plus 0.1 Å, and hollows of different stacking aren't told apart. Wavenumbers are with the slab held still, so by the reduced mass the stretch of a bond to one of its atoms is too low, by up to about half where that atom is much the lighter. The layer is held still too, so the stretch of a heavy atom's bond to one of its light atoms can be several times too low. The layer's copies are spectators, and whatever the equation names is added to them. Every structure has that same count, which stay whole on the slab but are arranged anew, and its energy is taken against the layer alone, as its own search arranged it, which needn't be the lowest way. What is added can squeeze the spectators into the rest of a small cell, which can cost more than on a wide face at this coverage. Only a metal atom that is added, bare or in a complex, may bond to spectators, and not if one of its ligands is their like. Any other bond to one counts as another species, and so as another step. Whether such a layer would form, or last at a process's temperature, isn't tested here. Each reactant and product is at its lowest found, in a cell of its own with the whole layer. But RuO4* was sought by landing the free molecule, so a lower form may lie behind a barrier. A path may pass through such a form, and the values still count from the given one.", "the_layer_alone_in_rev-vdW-DF2": {"copies_by_their_bonds": {"H to 1 Ru": 12}}, "search": "The learned potential PET-MAD began 18 scans and 40 guesses with the bonds half made, tried tops in 112 further arrangements of the spectators, and refined the lowest.", "known_errors": ["Against 15 barriers of small molecules on Ru, Rh, Ir and NiAl, derived from measurements (three are those of functionals that match molecular beams, one of them RPBE), the mean absolute error was 0.41 eV (46% of the mean size) in rev-vdW-DF2, 0.50 (55%) in r²SCAN+rVV10, 0.35 (39%) in optB88-vdW and 0.16 (18%) in RPBE. On average rev-vdW-DF2 put the 7 from the gas 0.56 eV (77%) too low, the 5 splittings on the surface 0.29 eV (31%) too low and the 3 recombinations 0.28 eV (22%) too high. In rev-vdW-DF2, 29 differences between them of over 0.2 eV (0.87 on average) were 58% off, and 86% had the right sign. So rev-vdW-DF2 missed our pass mark (0.2 eV and 25%, with differences under 50% off and 85% right in sign). RPBE met it. Trends between faces are barely tested. No measured case had a halogen, a precursor or a large ligand, or was on Mo or a silicide.", "In all 26 whole reactions that were checked against tabulated enthalpies (of metal halides, carbonyls and RuO₄), all four methods put the way from the gaseous precursor to the film too far uphill, by a mean 1.6 to 1.9 eV a molecule (47% to 57% of the mean size). Their spread doesn't show this error, and how it's shared among the steps is unknown.", "That check is of clean faces. Among spectators only two values were checked, water's binding among O on Ru and CO's barrier to burning among O on Rh (with 0.44 of a layer, against the measured 0.5), and the mean absolute error was 0.18 eV (20% of the mean size) in rev-vdW-DF2, 0.33 (37%) in r²SCAN+rVV10, 0.18 (21%) in optB88-vdW and 0.27 (30%) in RPBE. These are too few for a pass.", "A lower arrangement may exist. A fragment that is no step's reactant has seldom had such a start.", "Of 161 random states and tops on covered faces, a search twice as long from another seed found one lower by over 0.1 eV for 29 (18%), by 1.12 eV at most, and only a higher one for 25. It found one for 1 of the 2 that had none.", "In 14 random cases with no spin in the narrower cells, VASP's r²SCAN+rVV10 gave the saddles' heights over their two ends within 0.008 eV of this program's on average (1.0% of their mean size), and 0.04 eV at worst."], "outcome": "Its barrier is unknown, which doesn't show that the step is slow. At the top that was found, a spectator had reacted or been pushed off, or an atom of the slab had left its site. That may mean that the layer leaves it no room or reacts with it, or only that the search failed.", "doubts": ["Some of these results are doubtful; see the notes after them."], "notes_on_the_results": {"doubts": ["RuO4*, with the layer, moves an atom of the slab by about 0.82 Å, so it doesn't simply lie on the face as that was cut.", "In rev-vdW-DF2 3 of 5 starts of RuO4* didn't stay as they were. The lowest of those bonded to a spectator, or changed or pushed off one, 0.34 eV below the given state, which may be short-lived."]}, "run_times": ["a search for a fragment's layers with the learned potential PET-MAD (87 atoms): 1,477 s on 16 vCPUs (AMD EPYC).", "anneals by molecular dynamics, and relaxations with a learned potential, and not DFT (76 atoms): 94 s on one shared H100.", "relaxations with a learned potential, and not DFT (76 atoms): 1 s on one shared H100.", "rev-vdW-DF2 relaxation of a slab in our DFT code, 4 runs (76 atoms): 40 to 73 s each on 16 vCPUs (AMD EPYC).", "rev-vdW-DF2 single point on a slab in our DFT code, with a search for lower electronic states, 3 runs (76 to 81 atoms): 12 to 310 s each on 16 vCPUs (AMD EPYC, Intel Xeon).", "a search for a fragment's poses with the learned potential PET-MAD (69 atoms): 802 s on 16 vCPUs (AMD EPYC).", "a search for a step's saddles with the learned potential PET-MAD, 2 runs (69 to 81 atoms): 1,133 to 1,572 s each on 16 vCPUs (AMD EPYC, Intel Xeon).", "a search for a fragment's poses among spectators with the learned potential PET-MAD (81 atoms): 454 s on 16 vCPUs (Intel Xeon).", "rev-vdW-DF2 search for a saddle and its ends in our DFT code, with the learned potential PET-MAD choosing the steps (81 atoms): 2,882 s on 16 vCPUs (Intel Xeon).", "r²SCAN+rVV10 single point on a slab in our DFT code, with a search for lower electronic states, 2 runs (76 to 81 atoms): 99 to 379 s each on 16 vCPUs (AMD EPYC).", "optB88-vdW single point on a slab in our DFT code, with a search for lower electronic states, 2 runs (76 to 81 atoms): 37 to 209 s each on 16 vCPUs (AMD EPYC).", "RPBE single point on a slab in our DFT code, with a search for lower electronic states, 2 runs (76 to 81 atoms): 28 to 226 s each on 16 vCPUs (AMD EPYC, Intel Xeon).", "rev-vdW-DF2 force constants of an adsorbate by finite differences in our DFT code (81 atoms): 886 s on 16 vCPUs (Intel Xeon)."]}